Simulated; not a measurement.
{"formula": "La2NiRuB2N2", "space_group": "P-4m2", "property": "optical response and colour of a metal", "method": {"name": "r²SCAN", "program": "dft", "known_error": "In our tests on 21 metals, its reflectance near 633 nm missed the measured one by 4 percentage points in the median, but by 19 to 28 in copper, TiN and AuAl₂, and in an earlier test by 38 in VN."}, "notes": ["The spectrum is that of independent particles, without local fields or spin–orbit coupling. The free electrons' damping isn't calculated, but taken as 0.1 eV. The transitions between bands are smeared by 0.1 eV, and their lifetimes, which would smooth peaks and dips, are left out.", "A reflectance is a flat surface's at normal incidence, and the colour is that of its mirror reflection in daylight. They and ε are means over polarisations. The film is free-standing and has that mean ε, and the sunlight is AM1.5G. The sphere is far smaller than the wavelength, and a value for a range is a mean over photon energy.", "r²SCAN misplaces the f levels of La, so the transitions from or to them are unreliable.", "The lowest plasmon is taken as the first energy at which ε₁ rises through zero with an ε₂ under 2, or under 5 if that zero is sharp. The strongest peak of energy loss can lie far higher. Over 8 eV ε₁ often grazes zero, so the plasmon can be many eV wide, and another zero could have counted. Its energy hasn't been tested against measurement."], "values": {"unscreened_plasma_energy_of_free_electrons_eV": 3.57, "least_unscreened_plasma_energy_over_polarisations_eV": 3.2, "polarisation_of_plasmon_and_onset": "across c", "lowest_plasmon_eV": 12.77, "interband_onset_eV": null, "reflectance_percent": {"450 nm": 39, "550 nm": 46, "633 nm": 45, "650 nm": 44}, "permittivity_at_633_nm": {"ε1": 6.4, "ε2": 16}, "interband_ε2": {"0.5 eV": 9.7, "0.75 eV": 21, "1 eV": 14, "1.25 eV": 13, "1.5 eV": 13, "2 eV": 16, "3 eV": 9.8, "5 eV": 5.6}, "colour_CIELAB": {"L*": 73, "a*": -3, "b*": 7, "C*": 8}, "sunlight_absorbed_by_an_opaque_piece_percent": 54, "daylight_through_a_10_nm_film_percent": 29, "width_of_hyperbolic_range_eV": 0.0, "absorption_of_a_small_sphere_in_water_um2_per_um3": {"400 to 700 nm": 18, "700 to 1350 nm": 7.8}, "mean_interband_ε2_from_800_to_2500_nm": 14}, "structure": {"cell": {"a": 3.767, "c": 7.587}, "sites": [["La", "2g", 0, 0.5, 0.3255], ["Ni", "1a", 0, 0, 0], ["Ru", "1b", 0.5, 0.5, 0], ["B", "2g", 0, 0.5, 0.8552], ["N", "2g", 0, 0.5, 0.6598]], "relaxed_in": "r²SCAN", "starting_structure": "a calculated one from the Open Quantum Materials Database"}, "ground_state": {"method": "r²SCAN", "program": "dft", "energy_above_hull_meV_per_atom": 0, "magnetic_order": "none"}, "notes_on_the_results": {"notes": ["The free electrons' plasma energy is 3.57 eV (3.7 across c and 3.2 along c). The plasmon is given for light polarised across c, where the crystal conducts best. That polarisation's ε₁ first rises through zero at 1.44 eV, but with an ε₂ of 11 that is too damped to count as a plasmon. The lowest zero that is sharp, or has little loss, is the plasmon at 12.77 eV.", "Up to 8 eV, the mean ε₂ of the transitions between bands has local peaks of 20 at 0.8 eV, 16 at 2.0 eV and 7.5 at 7.5 eV. For light polarised across c, the ε₂ of the transitions between bands is already over 1 at 0.3 eV, the lowest energy that is looked at, so no onset is given. A clear window, in which it stays under 1 just above the plasmon, is looked for only where the plasmon lies under 5 eV.", "At 633 nm, by axis, ε is 3.8 + 12i across c and 11 + 24i along c. Depending on the polarisation, it reflects 41% across c and 52% along c, a contrast of 12 points by the unrounded values.", "The absorption of a small sphere of it in water has no strong, clear peak between 0.5 and 5 eV, but rises to 48 μm² per μm³ by 5 eV. The sphere's plasmon needs ε₁ near −3.5 and a small ε₂.", "From 2.96 eV to 3.91 eV, ε₁ is negative for one polarisation and positive for another, and that is the widest of several such stretches. But to count as hyperbolic it has to be larger in size than ε₂ in both, and no such range is 0.05 eV wide. Within that stretch it comes nearest at 3.44 eV, where ε is 3.7 + 6.5i across c and −2.9 + 10i along c."]}, "run_times": {"this_property": ["r²SCAN single point with independent-particle optics (8 atoms, 512 k-points, 107 bands, k·p interpolation between the k-points): 65 s on 4 vCPUs (AMD EPYC)."]}}